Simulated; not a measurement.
{"formula": "NaFeAs2O7", "space_group": "C2", "property": "magnetic ground state among collinear orders", "method": {"name": "r²SCAN+U (U = 2.5 eV on Fe)", "program": "dft", "known_error": "On oxides and halides with a U in our tests, it told rightly whether a magnet has a net moment or is an antiferromagnet in 158 of 184, missed measured ordered moments by 0.3 μB on average, and gave an order to 10 of 11 that really have none. Its competing phases and elements may have used any of our builds. Put on one zero, their energies agreed within 0.13 meV per atom in nine of ten, but about one magnetic run in fifty ended in another state."}, "notes": ["The moments are spins alone, and a site's is that within a sphere whose radius is about 0.4 of its atom's shortest bond.", "A label such as O2 counts that element's sites, in the structure's order.", "In our tests on oxides, the gap in r²SCAN with a U missed measured ones by 0.5 eV on average, and was about as often too wide as too narrow."], "caution": "Some of these results are doubtful; see the notes after them.", "values": {"magnetic_order": "antiferromagnetic", "kind_of_order_is_decided_in_this_method": true, "net_moment_μB_per_formula_unit": 0.0, "site_moments_μB": {"Fe": [4.05, -4.05], "O2": [0.05, -0.05], "O3": [0.06, -0.06], "O4": [0.08, -0.08]}, "list_of_orders": [{"order": "the ground state's order (spins opposed in all of the Fe–Fe pairs at 4.73 Å and none at 5.46 Å)", "energy_meV_per_magnetic_atom": -18.0}, {"order": "spins opposed in none of the Fe–Fe pairs at 4.73 Å and all at 5.46 Å", "energy_meV_per_magnetic_atom": -17.9}, {"order": "spins opposed in none of the Fe–Fe pairs at 4.73 Å and half at 5.46 Å", "energy_meV_per_magnetic_atom": -10.2}, {"order": "spins opposed in all of the Fe–Fe pairs at 4.73 Å and half at 5.46 Å", "energy_meV_per_magnetic_atom": -10.1}, {"order": "parallel spins", "energy_meV_per_magnetic_atom": 0}]}, "structure": {"cell": {"a": 6.849, "b": 8.516, "c": 4.728, "beta": 101.45}, "sites": [["Na", "2a", 0, 0, 0], ["Fe", "2a", 0, 0.3867, 0], ["As", "4c", 0.2171, 0.7189, 0.4136], ["O", "2b", 0, 0.8003, 0.5], ["O", "4c", 0.1198, 0.207, 0.2747], ["O", "4c", 0.1686, 0.5459, 0.25], ["O", "4c", 0.2319, 0.3602, 0.8074]], "relaxed_in": "r²SCAN+U (U = 2.5 eV on Fe)", "starting_structure": "a calculated one from the Open Quantum Materials Database"}, "ground_state": {"method": "r²SCAN+U", "program": "dft", "energy_above_hull_meV_per_atom": 0}, "notes_on_the_results": {"notes": ["By their coarse meshes of k-points, the list's energies can be several meV off.", "Spins are opposed in all of the Fe–Fe pairs at 4.73 Å and in none at 5.46 Å. The spins form alternating (001) layers, 4.6 Å apart.", "This is the lowest state found from seven collinear starts. The list's distances and energies, per Fe, are from rougher runs with fewer k-points, on the structure relaxed from parallel spins. With the full k-points, and relaxed only where that promised a gain, this state lies 18.1 meV per Fe below parallel spins. Relaxing this order promised next to no gain, so its structure is the one to which the parallel start relaxed. The list leaves out further states, from −3.6 up."]}}